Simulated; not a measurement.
{"formula": "Zr4RhPd", "space_group": "Cmmm", "property": "optical response and colour of a metal", "method": {"name": "r²SCAN", "program": "dft", "known_error": "In our tests on 21 metals, its reflectance near 633 nm missed the measured one by 4 percentage points in the median, but by 19 to 28 in copper, TiN and AuAl₂, and in an earlier test by 38 in VN."}, "notes": ["The spectrum is that of independent particles, without local fields or spin–orbit coupling. The free electrons' damping isn't calculated, but taken as 0.1 eV. The transitions between bands are smeared by 0.1 eV, and their lifetimes, which would smooth peaks and dips, are left out.", "A reflectance is a flat surface's at normal incidence, and the colour is that of its mirror reflection in daylight. They and ε are means over polarisations. The film is free-standing and has that mean ε, and the sunlight is AM1.5G. The sphere is far smaller than the wavelength, and a value for a range is a mean over photon energy.", "The lowest plasmon is taken as the first energy at which ε₁ rises through zero with an ε₂ under 2, or under 5 if that zero is sharp. The strongest peak of energy loss can lie far higher. Over 8 eV ε₁ often grazes zero, so the plasmon can be many eV wide, and another zero could have counted. Its energy hasn't been tested against measurement."], "values": {"unscreened_plasma_energy_of_free_electrons_eV": 4.28, "least_unscreened_plasma_energy_over_polarisations_eV": 4.17, "polarisation_of_plasmon_and_onset": "none, as they are those of the mean ε", "lowest_plasmon_eV": 13.04, "interband_onset_eV": null, "reflectance_percent": {"450 nm": 57, "550 nm": 61, "633 nm": 63, "650 nm": 64}, "permittivity_at_633_nm": {"ε1": -6.4, "ε2": 28}, "interband_ε2": {"0.5 eV": 51, "0.75 eV": 44, "1 eV": 38, "1.25 eV": 34, "1.5 eV": 34, "2 eV": 27, "3 eV": 14, "5 eV": 12}, "plasmonic_quality_−ε1/ε2_at_633_nm": 0.22, "colour_CIELAB": {"L*": 82, "a*": 0, "b*": 4, "C*": 4}, "sunlight_absorbed_by_an_opaque_piece_percent": 38, "daylight_through_a_10_nm_film_percent": 18, "width_of_hyperbolic_range_eV": 0.0, "absorption_of_a_small_sphere_in_water_um2_per_um3": {"400 to 700 nm": 14, "700 to 1350 nm": 4.0}, "mean_interband_ε2_from_800_to_2500_nm": 39}, "structure": {"cell": {"a": 4.705, "b": 10.666, "c": 4.696}, "sites": [["Zr", "4i", 0, 0.3443, 0], ["Zr", "4j", 0, 0.1541, 0.5], ["Rh", "2a", 0, 0, 0], ["Pd", "2c", 0.5, 0, 0.5]], "relaxed_in": "r²SCAN", "starting_structure": "a calculated one from the Open Quantum Materials Database"}, "ground_state": {"method": "r²SCAN", "program": "dft", "energy_above_hull_meV_per_atom": 0, "magnetic_order": "none"}, "notes_on_the_results": {"notes": ["The free electrons' plasma energy is 4.28 eV (4.4 along a, 4.3 along b and 4.2 along c). The mean ε₁ first rises through zero at 0.98 eV, but with an ε₂ of 40 that is too damped to count as a plasmon. The lowest zero that is sharp, or has little loss, is the plasmon at 13.04 eV.", "Up to 8 eV, the mean ε₂ of the transitions between bands has a local peak of 13 at 4.3 eV. It is already over 1 at 0.3 eV, the lowest energy that is looked at, so no onset is given. A clear window, in which it stays under 1 just above the plasmon, is looked for only where the plasmon lies under 5 eV.", "The absorption of a small sphere of it in water has no strong, clear peak between 0.5 and 5 eV, but rises to 45 μm² per μm³ by 5 eV. The sphere's plasmon needs ε₁ near −3.5 and a small ε₂.", "From 3.41 eV to 4.11 eV, ε₁ is negative for one polarisation and positive for another, and that is the widest of several such stretches. But to count as hyperbolic it has to be larger in size than ε₂ in both, and no such range is 0.05 eV wide. Within that stretch it comes nearest at 3.67 eV, where ε is −2.0 + 10i along a, 2.2 + 9.7i along b and −2.4 + 11i along c."]}, "run_times": {"this_property": ["r²SCAN single point with independent-particle optics (6 atoms, 504 k-points, 252-point k-mesh for the optics, 108 bands, k·p interpolation between the k-points): 75 s on 4 vCPUs (AMD EPYC)."]}}